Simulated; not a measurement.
{"formula": "CdGa4As4Se", "space_group": "R3m", "property": "Bader charges", "method": {"name": "r²SCAN, with Bader's analysis of the density", "program": "our DFT code", "known_error": "In our tests on over 100 crystals, our DFT code's and VASP's mean charges of an element differed by 0.01 e in the median, and by about 0.3 e at most, in perchlorates, where our DFT code's match a calculation with all the electrons."}, "notes": ["Sites are numbered by element in the order of the structure's list, and are given only where an element's atoms differ by 0.05 e or more.", "A Bader charge is not an oxidation state: in a salt it's usually smaller, and in an alloy it also counts how the atoms share the space.", "Our own script averages the atoms' charges, and gives any maximum of the density on a bond between two like atoms of a non-metal or metalloid to those atoms."], "values": {"mean_charges_e": {"Cd": 0.71, "Ga": 0.78, "As": -0.75, "Se": -0.82}, "charges_of_unlike_sites_e": {"Ga1": 0.76, "Ga2": 0.76, "Ga3": 0.85, "Ga4": 0.76}, "mean_basin_volumes_Å3": {"Cd": 21.9, "Ga": 16.8, "As": 29.5, "Se": 30.9}}, "structure": {"cell": {"a": 4.042, "c": 50.446}, "sites": [["Cd", "3a", 0, 0, 0], ["Ga", "3a", 0, 0, 0.1964], ["Ga", "3a", 0, 0, 0.4004], ["Ga", "3a", 0, 0, 0.5941], ["Ga", "3a", 0, 0, 0.7984], ["As", "3a", 0, 0, 0.0513], ["As", "3a", 0, 0, 0.2453], ["As", "3a", 0, 0, 0.4493], ["As", "3a", 0, 0, 0.8473], ["Se", "3a", 0, 0, 0.6422]], "relaxed_in": "r²SCAN", "starting_structure": "a calculated one from the Materials Project"}, "ground_state": {"method": "r²SCAN", "program": "our DFT code", "energy_above_hull_meV_per_atom": 24, "magnetic_order": "none"}, "notes_on_the_results": {"notes": ["The remaining notes are on the crystal's structure and ground state.", "At its size, the gap in r²SCAN is typically 20 to 40% too narrow, by our tests, and can be under half the real one."]}, "run_times": {"this_property": ["Our DFT code, r²SCAN single point with Bader charges (10 atoms, 196 k-points): 56 s on 4 vCPUs (Intel Xeon)."]}}